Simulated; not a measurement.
{"formula": "Ca3Hf3WN8", "space_group": "R-3m", "property": "elastic stiffness", "method": {"name": "r²SCAN, from the stresses under strains of about 1% with the atoms relaxed, at 0 K", "program": "dft", "known_error": "In our tests of r²SCAN on semiconductors and insulators without moments, the bulk modulus was typically 6% from the measured one (167 crystals), and the shear modulus 4%, mostly too high (57)."}, "notes": ["The constants are the independent ones, in Voigt's notation, with x along a and y in the plane of a and b.", "The first three moduli are a polycrystal's, as Hill's means of Reuss's and Voigt's bounds, and they give the sound speeds and the Debye temperature. The hydrostatic bulk modulus is a single crystal's, in the limit of zero pressure. The minimum conductivity is Cahill's estimate of what vibrations alone would carry in the same solid fully disordered, at high temperature, and isn't the crystal's.", "An elastically stable crystal can still have unstable vibrations.", "The values leave out spin–orbit coupling."], "structure": {"cell": {"a": 6.41, "c": 16.836}, "sites": [["Ca", "9d", 0.5, 0, 0.5], ["Hf", "9e", 0.5, 0, 0], ["W", "3a", 0, 0, 0], ["N", "6c", 0, 0, 0.2627], ["N", "18h", 0.1557, 0.8443, 0.0663]], "relaxed_in": "r²SCAN", "starting_structure": "a calculated one from the Alexandria database"}, "values": {"bulk_modulus_GPa": 172, "shear_modulus_GPa": 127, "young_modulus_GPa": 306, "poisson_ratio": 0.2, "elastically_stable": true, "elastic_constants_GPa": {"C11": 399, "C12": 89.5, "C13": 66.7, "C33": 316, "C44": 100, "C14": -6.6}, "density_g_per_cm3": 7.91, "hydrostatic_bulk_modulus_GPa": 170, "bulk_modulus_bounds_GPa": [170, 173], "shear_modulus_bounds_GPa": [124, 130], "universal_anisotropy_index": 0.25, "bulk_over_shear_modulus": 1.35, "young_moduli_along_x_y_z_GPa": [370, 370, 298], "linear_compressibilities_along_x_y_z_per_TPa": [1.71, 1.71, 2.44], "longitudinal_sound_speed_km_per_s": 6.57, "transverse_sound_speed_km_per_s": 4.01, "mean_sound_speed_km_per_s": 4.43, "debye_temperature_K": 557, "minimum_lattice_thermal_conductivity_W_per_m_K": 1.4}, "ground_state": {"method": "r²SCAN", "program": "dft", "energy_above_hull_meV_per_atom": 51, "magnetic_order": "none"}, "notes_on_the_results": {"notes": ["The remaining notes are on the crystal's structure and ground state.", "At its size, the gap in r²SCAN is typically 20 to 40% too narrow, by our tests, and can be under half the real one."]}, "run_times": {"this_property": ["r²SCAN relaxation in a fixed cell for the elastic constants, 4 runs (15 atoms, 320 k-points): from 22 s to 31 s (both of those: 3 steps) on 16 vCPUs (AMD EPYC), summing to 1.8 min."]}}